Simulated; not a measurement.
{"formula": "Tl3Zn2Cl2F5", "space_group": "I4/mmm", "property": "refractive index and optical absorption", "method": {"name": "r²SCAN+rVV10 by independent particles, moved to HSE06's gap, without excitons, local fields, phonons or spin–orbit coupling", "program": "dft", "known_error": "In our tests on 54 crystals with direct gaps over 1.2 eV, it missed the refractive index measured below the gap by 3% on average, while Abbe numbers were about a quarter too high, and absorption near the edge was often only half the measured."}, "notes": ["If p, d or f levels of Tl form a band edge, spin–orbit coupling mixes them, which can shrink the spread between polarisations.", "The onsets share the error of HSE06's gap. In our tests on 150 semiconductors to which it gave 1 to 4 eV, HSE06 missed the measured gap by 0.3 eV on average, and was up to about 1 eV too narrow in ionic ones.", "In our tests on five halides of Tl or Pb, HSE06's gap with the coupling was 0.4 to 1.0 eV narrower than the measured one.", "Coordinates of k are in the reciprocal axes of the conventional cell.", "The remaining notes are on the crystal's structure and ground state.", "Without spin–orbit coupling, the gap in r²SCAN+rVV10 of a halide of Tl or Pb is typically about 10% too narrow.", "With spin–orbit coupling a gap in r²SCAN+rVV10 is usually too narrow, so it needn't be nearer the real one than the gap without."], "caution": "Some of these results are doubtful; see the notes after them.", "values": {"refractive_index_at_long_wavelengths": 1.97, "electronic_permittivity": 3.9, "refractive_index_at_589_nm": 2.03, "refractive_index_at_589_nm_by_polarisation": {"across c": 2.04, "along c": 2.0}, "birefringence_at_long_wavelengths": 0.036, "birefringence_at_589_nm": 0.043, "abbe_number": 25, "onset_of_direct_absorption_at_1_per_μm_eV": 4.03, "onset_above_band_gap_eV": 0.35, "onset_of_direct_absorption_at_10_per_μm_eV": 4.87, "direct_absorption_at_589_nm_per_μm": 0, "efficiency_of_an_ideal_solar_cell_0.5_μm_thick_by_direct_absorption_percent": 0.0}, "structure": {"cell": {"a": 4.273, "c": 23.179}, "sites": [["Tl", "2a", 0, 0, 0], ["Tl", "4e", 0, 0, 0.1686], ["Zn", "4e", 0, 0, 0.4144], ["Cl", "4e", 0, 0, 0.3117], ["F", "2b", 0, 0, 0.5], ["F", "8g", 0, 0.5, 0.0838]], "relaxed_in": "r²SCAN+rVV10", "starting_structure": "a calculated one from the Alexandria database"}, "ground_state": {"method": "r²SCAN+rVV10", "program": "dft", "energy_above_hull_meV_per_atom": 37, "magnetic_order": "none"}, "notes_on_the_results": {"notes": ["Every transition is moved up by 0.57 eV, which makes the least direct gap 4.03 eV, as in HSE06. The band gap in HSE06 is 3.68 eV, and without phonons nothing is absorbed between the two.", "The transition across r²SCAN+rVV10's least direct gap, at the zone-boundary point k = (0.5, 0, 0.5), is allowed: its Kane energy 2|p|²/m is 1.47 eV, as a mean over polarisations (2.2 across c and 0.10 along c). That is summed over the 2 transitions within about 0.03 eV of the lowest.", "Some polarisation reaches 1 per μm at 4.03 eV, and at 4.47 eV all of them do, a spread of 0.44 eV. By axis, it is first reached at 4.03 eV across c and 4.47 eV along c.", "Up to 11 eV, the mean ε₂, smoothed by 0.1 eV, has 5 peaks, of which the lowest in energy and the most prominent are 2.3 at 5.0 eV, 3.6 at 5.9 eV, 6.6 at 6.8 eV and 4.4 at 8.9 eV.", "Spin–orbit coupling, which is left out, narrows the least direct gap by 0.20 eV, and may move the onsets by as much.", "The remaining notes are on the crystal's structure and ground state.", "The crystal's strongest bonds, judged by their lengths, formed layers before its relaxation, and now form a three-dimensional network."]}, "run_times": {"this_property": ["HSE06 single point with band energies (12 atoms, 25 k-points, bands at 3 k-points): 9 s on 16 vCPUs (AMD EPYC).", "r²SCAN+rVV10 single point with independent-particle optics (12 atoms, 100 k-points, 50-point k-mesh for the optics, 99 bands, k·p interpolation between the k-points): 1.7 min on 4 vCPUs (Intel Xeon).", "r²SCAN+rVV10 single point with independent-particle optics (12 atoms, 100 k-points, 1 k-point for the optics, 22 empty bands): 31 s on 4 vCPUs (Intel Xeon).", "Together these used 11 vCPU-minutes."]}}